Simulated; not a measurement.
{"formula": "BaAl2Ge2O8", "space_group": "C2/c", "property": "point defect", "of": {"defect": "Sb on Ge's site", "site": ["Ge", "8f", 0.0769, 0.3677, 0.5228]}, "method": {"name": "r²SCAN supercell at one k-point, searched from several starting structures in PBEsol, relaxed in VASP, given its energies by single points in our DFT code, corrected for its size, and set against HSE06's band edges", "program": "VASP 6.6.1 for the supercells' structures, with our DFT code for their energies, our DFT code for the band edges and the permittivity, and pydefect 0.10.1 for the correction", "known_error": "Twenty donors' levels were 0.15 eV from measured ones on average, but the seven deeper than 0.1 eV were 0.4 off and the worst 1.4; formation energies were 0.5 eV off for Schottky and Frenkel pairs, nearly all in halides, and a like calculation of neutral oxygen vacancies was 0.8 eV off. All those tests but the oxygen vacancies' had VASP's energies for the supercells, and not our DFT code's. The cells weren't relaxed again in our DFT code, which would usually change the energies only slightly. A capture's relaxation and emission peak are more sensitive to that."}, "notes": ["Charges from +1 to −1 were calculated, in a supercell of 104 atoms whose images lie 12.1 Å apart. There, at one mean-value k-point, away from Γ, VASP relaxed nine defect structures with PBEsol, and then, with r²SCAN, the best at each charge that the defect held. A relaxation stops, often at its first step in the second functional, once it is predicted to gain under 4 meV more in the first or 8 meV in the second, and that gain is counted. One that runs out of steps may have up to 50 meV left. The size correction (after Kumagai and Oba) uses a static permittivity of 6.1 to 9.1 by axis. Of two sites it is on the one that is lowest at a charge of +1, by 0.38 eV in PBEsol. Its other charges were started only there, and on another site its levels may differ.", "The remaining notes are on the crystal's structure and ground state.", "A real form can lie above another if it is made at high pressure or temperature. DFT can also misrank two forms, as r²SCAN puts rutile above anatase, and hcp Co above bcc.", "The gap in r²SCAN is typically 20 to 30% too narrow, by our tests."], "caution": "Some of these results are doubtful; see the notes after them.", "structure": {"cell": {"a": 13.64, "b": 13.405, "c": 8.829, "beta": 100.95}, "sites": [["Ba", "8f", 0.1843, 0.2497, 0.2112], ["Al", "8f", 0.0769, 0.1308, 0.5255], ["Al", "8f", 0.1367, 0.4305, 0.8914], ["Ge", "8f", 0.0769, 0.3677, 0.5228], ["Ge", "8f", 0.1389, 0.0693, 0.8946], ["O", "8f", 0.0518, 0.3742, 0.9916], ["O", "8f", 0.0524, 0.1238, 0.9919], ["O", "8f", 0.1053, 0.2489, 0.4606], ["O", "8f", 0.1226, 0.4408, 0.3889], ["O", "8f", 0.1267, 0.059, 0.3921], ["O", "8f", 0.142, 0.1192, 0.7142], ["O", "8f", 0.1425, 0.3809, 0.7107], ["O", "8f", 0.249, 0.3826, 0.9987]], "relaxed_in": "r²SCAN", "starting_structure": "a measured one from the Crystallography Open Database"}, "values": {"host_band_gap_eV": 5.93, "stable_charges": [1, 0, -1], "transition_levels": [{"charges": "+1/0", "above_valence_band_eV": 3.69, "below_conduction_band_eV": 2.23}, {"charges": "0/-1", "above_valence_band_eV": 4.13, "below_conduction_band_eV": 1.8}], "formation_energy_with_fermi_level_at_valence_band_top_eV": {"+1": -1.76, "0": 1.93, "-1": 6.05}, "formation_energy_with_fermi_level_in_mid_gap_eV": 1.2, "growth_for_these_energies": {"favours_the_defect": "most", "chemical_potentials_from_elements_at_0_K_eV": {"Sb": 0.0, "Ge": -0.91}, "in_equilibrium_with": ["elemental Sb", "solid BaGeO₃ from OQMD", "solid BaSb₂O₆ from the Materials Project", "solid BaAl₄Sb₂O₁₂ from the Materials Project"]}, "unpaired_electrons": {"+1": 0, "0": 1, "-1": 0}, "capture_of_a_carrier": {"charge_before": 0, "captures": "hole", "zero_phonon_line_eV": 3.69, "relaxation_energy_eV": 1.93, "mean_phonon_energy_meV": 53, "huang_rhys_factor": null, "classical_barrier_to_nonradiative_capture_eV": 0.4, "emission_peak_if_radiative_eV": 1.76, "emission_width_at_300_K_eV": 0.86}}, "ground_state": {"method": "r²SCAN", "program": "our DFT code", "energy_above_hull_meV_per_atom": 8, "magnetic_order": "none"}, "notes_on_the_results": {"notes": ["Aligned by the mean electrostatic potential, HSE06's valence-band top lies 0.84 eV below r²SCAN's, and its conduction-band bottom 0.32 eV above r²SCAN's, whose gap is 4.77 eV with the supercell's settings. Unless it is said below, a deep level stays put while those edges move, so its depth changes by that edge's shift.", "The formation energies and levels are from single points in our DFT code with r²SCAN, at the same k-point, on the structures that VASP relaxed: the perfect cell's and the defect's at charges of +1, 0 and −1. The elements' energies are our DFT code's too, as the chemical potentials are. The structures, the spins, the orbitals that decide which states count and the relaxation that follows a capture are VASP's. So are r²SCAN's own gap and band edges above, and the energy by which the perfect crystal traps a carrier, which therefore compares only roughly with the energies here.", "At a charge of +1, it has 5 O at 1.88 to 2.26 Å, where Ge had 4 O at 1.74 Å, and lies 0.3 Å off the site, and one O atom has moved 0.9 Å towards the defect's site. At a charge of 0, with one unpaired electron and 92% of the atoms' spin on one Sb and three O, it has 4 O at 1.93 to 2.01 Å, where Ge had 4 O at 1.74 Å, and lies 0.3 Å off the site. At a charge of −1, it has 4 O at 1.99 to 2.18 Å, where Ge had 4 O at 1.74 Å, and lies 0.4 Å off the site.", "At a charge of 0 the defect can capture a hole from the valence-band top, which frees 3.69 eV. The atoms then move, by 7.2 amu^½ Å in mass-weighted distance, and give 1.93 eV to phonons, so the emission peaks at 1.76 eV. Of that relaxation, 0.39 eV is the correction for the cell's size, mostly for the ions' polarisation beyond it. The motion and its forces are only those within the cell. By the forces that set off that motion, the phonons' mean energy is 53 meV, and so the Huang–Rhys factor is 36. That makes the band 0.76 eV wide at half its height in the cold, and 0.86 eV at 300 K. The two states' parabolas cross 0.40 eV up, which is the classical barrier to capture without light. Any error in HSE06's gap passes into these energies. Stiff modes rule the phonons' mean energy, and far softer ones the atoms' motion, so that Huang–Rhys factor can't be trusted. The hole is taken from its band's edge, though by this method it first traps itself in this crystal, by 0.93 eV, which would lower the zero-phonon line by as much. In our tests in GaN, this method's emission peaks were 0.15 to 0.9 eV too low.", "O₂ is taken as no richer than at 1000 K and 1 bar, and all else is at 0 K. With the Fermi level less than 1.76 eV above the valence-band top its energy is below zero, so it would form until it had pushed the Fermi level back.", "Only the nearest neighbours are listed, so longer bonds may be left out. HSE06 often makes so wide a gap too narrow, by a few tenths of an eV or, in the widest, by over 2 eV, so levels may lie further from one edge or both than is given, and one just inside the true gap may be missed. The edges' error also passes into the formation energies of charged states, and of those with a shallow or localised carrier.", "The remaining notes are on the crystal's structure and ground state.", "The crystal lies 8 meV per atom above another structure of this formula, one built by analogy with a form of BaAl₂Si₂O₈, in space group P2_1/c."]}, "run_times": {"this_property": ["Our DFT code, r²SCAN single point (52 atoms, 12 k-points): 11 s on 16 vCPUs (AMD EPYC).", "Our DFT code, r²SCAN single point, 4 runs (104 atoms, 1 k-point): from 28 s to 2.5 min (spin-polarised) on 4 vCPUs (Intel Xeon), summing to 7.0 min.", "Our DFT code, HSE06 single point (52 atoms, 8 k-points): 2.9 min on 32 vCPUs (AMD EPYC).", "Our DFT code, r²SCAN single point with band energies (52 atoms, 30 k-points, bands at 4 k-points): 19 s on 16 vCPUs (AMD EPYC).", "Our DFT code, r²SCAN DFPT Γ-point phonons, permittivity and Born charges with their ground state (52 atoms, 12 k-points, further k-points of its own for the field's response): 3.9 min on 16 vCPUs (AMD EPYC).", "pydefect, finite-size charge corrections, 10 runs: 2 to 3 s each on 4 vCPUs, summing to 21 s.", "Its runs, timed or not, include those on the perfect crystal, and any on an element, but not those behind its hull of competing phases."]}}